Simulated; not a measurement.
{"formula": "ZrCo2Sn2", "space_group": "Pmmn", "property": "relaxed structure and formation energy", "method": {"name": "r²SCAN", "program": "dft", "known_error": "On magnetic metals in our tests, it missed measured formation enthalpies by 0.08 eV per atom and volumes by 2% on average. Its competing phases and elements may have used any of our builds. Put on one zero, their energies agreed within 0.13 meV per atom in nine of ten, but about one magnetic run in fifty ended in another state."}, "notes": ["A learned potential took the relaxation's first steps, and DFT finished it. No distortion of lower symmetry was looked for, except any that an order of spins or orbitals brings, so the crystal may be unstable against one.", "The values with spin–orbit coupling rest on a further run, with no atom moved and the spins started along c. All the others leave it out.", "The hull is built from a list of measured and predicted phases of these elements, in the same method. Most of those were relaxed by a learned potential and then loosely by DFT, which in a few left the potential's cell as it was.", "In our tests the cohesive energies of 22 transition metals missed by 0.4 eV per atom on average, and a compound carries its elements' errors in proportion.", "The states at the Fermi level are averaged over about 0.1 eV.", "A label such as Co1 counts that element's sites, in the structure's order.", "The formation energy is relative to ω-Zr (lower in r²SCAN than its usual form), ferromagnetic fcc Co (lower in r²SCAN than its usual form) and grey Sn.", "Our list of phases has no other structure of this formula, so none was compared.", "r²SCAN puts the magnetic metals Cr, Fe and Co too low in energy beside many of their compounds, so one that has been made can seem unstable, most of all where that element is among its competing phases. In our tests, the formation energies of CoSb, Co₂P, Zr₂Co, HfCo₂, FeGe, FeSi and Cr₃Si lay about 0.1 to 0.2 eV per atom above measured ones, but those of Pt's alloys with Cr or Fe (CrPt₃, FePt, FePt₃ and Fe₃Pt) lay about as far below. r²SCAN puts grey tin, the reference for Sn, about 0.1 eV per atom too far below white tin, the metal (against the real difference in Mehl et al., arXiv:2010.07168). So a metal's formation energy can be about 0.1 eV too high for each Sn atom, as our fit to measured intermetallics also finds, with a wide scatter. That changes its energy above the hull only where elemental Sn is a competing phase.", "r²SCAN can give a metal moments that are too large, or that the real one lacks, and can choose the wrong order."], "caution": "Some of these results are doubtful; see the notes after them.", "values": {"formation_energy_eV_per_atom": -0.233, "energy_above_hull_meV_per_atom": 84, "cohesive_energy_eV_per_atom": 4.57, "band_gap_eV": 0.0, "states_at_fermi_level_per_eV_per_atom": 0.33, "unenhanced_sommerfeld_coefficient_mJ_per_K2_per_mol_of_atoms": 0.77, "density_g_per_cm3": 8.38, "volume_Å3_per_atom": 17.69, "magnetic_order": "antiferromagnetic", "kind_of_order_is_decided_in_this_method": false, "net_moment_μB_per_formula_unit": 0.0, "formation_energy_with_spin_orbit_eV_per_atom": -0.233, "band_gap_with_spin_orbit_eV": 0.0, "states_at_fermi_level_with_spin_orbit_per_eV_per_atom": 0.33, "dimensions_of_bonding": 3, "is_polar": false, "nearest_neighbours_Å": {"Co–Sn": 2.63, "Zr–Co": 2.64}, "neighbours": {"Zr": "6 Co (2 at 2.64, 2 at 2.68 and 2 at 2.73 Å) and 6 Sn (1 at 3.03, 4 at 3.08 and 1 at 3.18 Å)", "Co1": "6 Sn (2 at 2.63, 2 at 2.69 and 2 at 2.70 Å), 2 Zr at 2.64 Å and 1 Co at 3.09 Å", "Co2": "4 Sn (2 at 2.68 and 2 at 2.70 Å), 4 Zr (2 at 2.68 and 2 at 2.73 Å) and 5 Co (4 at 3.08 and 1 at 3.09 Å)", "Sn1": "4 Co (2 at 2.69 and 2 at 2.70 Å), 1 Zr at 3.03 Å and 5 Sn (4 at 3.08 and 1 at 3.13 Å)", "Sn2": "6 Co (2 at 2.63, 2 at 2.68 and 2 at 2.70 Å), 5 Zr (4 at 3.08 and 1 at 3.18 Å) and 1 Sn at 3.13 Å"}, "lowest_mixture_of_other_formulas": [{"formula": "Co2ZrSn", "space_group": "Fm-3m", "share_of_atoms": 0.8, "formation_energy_eV_per_atom": -0.396, "structure_is_from": "the Materials Project"}, {"formula": "Sn", "share_of_atoms": 0.2}], "energy_above_that_mixture_meV_per_atom": 84}, "structure": {"origin_choice": 2, "cell": {"a": 4.312, "b": 4.394, "c": 9.338}, "sites": [["Zr", "2a", 0.25, 0.25, 0.172], ["Co", "2b", 0.25, 0.75, 0.3292], ["Co", "2b", 0.25, 0.75, 0.9988], ["Sn", "2a", 0.25, 0.25, 0.4963], ["Sn", "2a", 0.25, 0.25, 0.8313]], "relaxed_in": "r²SCAN", "before_relaxation": {"source": "a calculated one from the Alexandria database", "space_group": "Pmmn", "origin_choice": 2, "cell": {"a": 4.351, "b": 4.41, "c": 9.373}, "sites": [["Zr", "2a", 0.25, 0.25, 0.1721], ["Co", "2b", 0.25, 0.75, 0.3284], ["Co", "2b", 0.25, 0.75, 0.9987], ["Sn", "2a", 0.25, 0.25, 0.4967], ["Sn", "2a", 0.25, 0.25, 0.8309]]}}, "notes_on_the_results": {"notes": ["The magnetic order is undecided, since the lowest states are too close to rank with confidence."]}, "run_times": {"relaxation_and_ground_state": ["The learned potential PET-OMat, first guess at the structure, which DFT may not use (10 atoms): 7 s on 4 vCPUs (Intel Xeon).", "r²SCAN single point, 10 runs (10 atoms): from 7 s (180 k-points, light settings) to 28 s (180 k-points, spin-polarised, light settings) on 4 vCPUs (AMD EPYC), summing to 3.2 min.", "r²SCAN single point, 11 runs (spin-polarised): from 14 s (20 atoms, 98 k-points, light settings) to 35 s (20 atoms, 252 k-points) on 16 vCPUs (AMD EPYC), summing to 4.3 min.", "r²SCAN relaxation, 2 runs (spin-polarised): 23 s (10 atoms, 216 k-points, 5 steps) and 56 s (20 atoms, 252 k-points, 4 steps) on 16 vCPUs (AMD EPYC).", "r²SCAN single point with band energies (20 atoms, 252 k-points, bands at 156 k-points, spin-polarised): 75 s on 16 vCPUs (AMD EPYC).", "r²SCAN single point with density of states (20 atoms, 50 k-points, 400-point k-mesh for the density of states, spin-polarised): 27 s on 16 vCPUs (AMD EPYC).", "r²SCAN+SOC single point with density of states (20 atoms, 50 k-points, 400-point k-mesh for the density of states): 2.4 min on 16 vCPUs (AMD EPYC).", "Together these used 2.8 vCPU-hours."]}}